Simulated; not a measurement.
{"formula": "Na3H2Cl", "space_group": "P-3m1", "property": "refractive index and optical absorption", "method": {"name": "r²SCAN by independent particles, moved to HSE06's gap, without excitons, local fields, phonons or spin–orbit coupling", "program": "dft", "known_error": "In our tests on 54 crystals with direct gaps over 1.2 eV, it missed the refractive index measured below the gap by 3% on average, while Abbe numbers were about a quarter too high, and absorption near the edge was often only half the measured."}, "notes": ["The onsets rest on HSE06's gap, which is too narrow in such halides, and leave out excitons, which lower a real edge and so take back part of that error. In our tests on five, that gap lay from 1.5 eV under the measured edge of absorption to 0.3 above it.", "Coordinates of k are in the reciprocal axes of the conventional cell.", "The remaining notes are on the crystal's structure and ground state.", "The gap in r²SCAN is typically 20 to 30% too narrow, by our tests."], "structure": {"cell": {"a": 3.637, "c": 8.894}, "sites": [["Na", "1a", 0, 0, 0], ["Na", "2d", "1/3", "2/3", 0.3056], ["H", "2d", "1/3", "2/3", 0.8477], ["Cl", "1b", 0, 0, 0.5]], "relaxed_in": "r²SCAN", "starting_structure": "a calculated one from the Open Quantum Materials Database"}, "values": {"refractive_index_at_long_wavelengths": 1.63, "electronic_permittivity": 2.66, "refractive_index_at_589_nm": 1.67, "refractive_index_at_589_nm_by_polarisation": {"across c": 1.68, "along c": 1.66}, "birefringence_at_long_wavelengths": 0.011, "birefringence_at_589_nm": 0.017, "abbe_number": 23, "onset_of_direct_absorption_at_1_per_μm_eV": 5.25, "onset_above_band_gap_eV": 0.2, "onset_of_direct_absorption_at_10_per_μm_eV": 5.54, "direct_absorption_at_589_nm_per_μm": 0, "efficiency_of_an_ideal_solar_cell_0.5_μm_thick_by_direct_absorption_percent": 0.0}, "ground_state": {"method": "r²SCAN", "program": "dft", "energy_above_hull_meV_per_atom": 38, "magnetic_order": "none"}, "notes_on_the_results": {"notes": ["Every transition is moved up by 0.48 eV, which makes the least direct gap 5.25 eV, as in HSE06. The band gap in HSE06 is 5.06 eV, and without phonons nothing is absorbed between the two.", "The transition across r²SCAN's least direct gap, at a point near k = (0, 0.48, 0.16), is weak: its Kane energy 2|p|²/m is 0.84 eV, as a mean over polarisations (1.3 across c and 0.01 along c). The first transition at that point whose mean Kane energy is 1 eV or more lies 0.41 eV higher.", "Some polarisation reaches 1 per μm at 5.25 eV, and at 5.56 eV all of them do, a spread of 0.31 eV. By axis, it is first reached at 5.25 eV across c and 5.56 eV along c.", "Up to 12 eV, the mean ε₂, smoothed by 0.1 eV, has peaks of 5.6 at 6.3 eV, 1.6 at 9.4 eV, 2.4 at 10.2 eV and 2.6 at 10.9 eV."]}, "run_times": {"this_property": ["HSE06 single point with band energies (6 atoms, 75 k-points, bands at 6 k-points): 10 s on 16 vCPUs (Intel Xeon).", "r²SCAN single point with independent-particle optics (6 atoms, 243 k-points, 40 bands, k·p interpolation between the k-points): 20 s on 4 vCPUs (Intel Xeon).", "r²SCAN single point with independent-particle optics (6 atoms, 243 k-points, 1 k-point for the optics, 14 empty bands): 10 s on 4 vCPUs (Intel Xeon).", "Together these used 4.7 vCPU-minutes."]}}